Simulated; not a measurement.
{"reaction": "Ge(OH)4 → Ge(OH)3 + OH", "what": "Loss of OH from tetrahydroxygermane as a radical, in the gas", "ligands": {"OH": "hydroxo"}, "about": "Each species is calculated as one uncharged molecule in vacuum, in its lowest form found, whatever its form in a real solid, liquid or vapour. Molecules are chosen to fill series, and some have never been made.", "series": ["Loss of OH from M(OH)4 as a radical, in the gas", "Loss of X from Ge(OH)3X as a radical, in the gas", "Loss of X from GeX4 as a radical, in the gas", "Loss of OH from Ge(OH)3Z as a radical, in the gas", "Loss of OH from Ge(OH)Z3 as a radical, in the gas", "Loss of OH from Ge(OH)ₙMe₄₋ₙ as a radical, in the gas", "Loss of OH from Ge(OH)ₙF₄₋ₙ as a radical, in the gas", "Loss of OH from Ge(OH)ₙ(NMe2)₄₋ₙ as a radical, in the gas", "Loss of OH from Ge(OH)ₙCl₄₋ₙ as a radical, in the gas", "Loss of OH from Ge(OH)ₙ as a radical, in the gas"], "method": {"program": "The DFT code, in Gaussian basis sets, with all electrons and scalar relativity (X2C).", "structures": "Shapes, conformers and spins were searched with the learned potential OrbMol-v2. The lowest few of each spin were then relaxed in PBE0-D3(BJ), which also gave the harmonic vibrations. That used x2c-TZVPPall on C and H, and the energies' basis on other atoms.", "energies": "Single points on those structures, each with a search for lower electronic states, in x2c-TZVPPall (quadruple zeta from K on) with added diffuse functions, and with no counterpoise correction. Open shells are unrestricted, and so is a singlet where that lowers it. Each species has the spin that is lowest in ωB97M-V, which is the main method. ωB97M(2) is a double hybrid.", "CCSD(T)": "On restricted Hartree–Fock orbitals, in x2c-TZVPPall, plus MP2's change on going to x2c-QZVPPall with added diffuse functions. Hf to Hg instead have cc-pwCVTZ-PP and cc-pwCVQZ-PP, with core potentials. The valence is correlated, with any shells just under it, and the rest is frozen. It isn't extrapolated to a complete basis.", "thermal_terms": "An ideal gas at 1 bar, of rigid rotors with PBE0-D3(BJ)'s unscaled harmonic vibrations. The entropy of modes under about 100 cm⁻¹ is damped by Grimme's formula. Only one conformer counts, so entropies and free energies of floppy molecules are rough. All the methods share these terms, and the spin–orbit shift.", "charges_and_bond_orders": "Intrinsic charges and spin populations come from the DFT code's own form of intrinsic atomic orbitals, and bond orders are Wiberg–Mayer indices in similar orbitals.", "spin_orbit_coupling": "Only degenerate radicals' first-order lowering is counted, from their PBE0 orbitals, or for a free atom from the DFT code's built-in PBE atom."}, "check_against_measurements": "This reaction counts as unchecked, as the check had too few cases like it. On 36 measured main-group bond enthalpies (nearly all to H, halogens or alkyls, and none of them to Ga or In), ωB97M-V is off by a mean of 10 kJ/mol (3.1%), and passes the marks that were set beforehand.", "check_of_the_search": "Of 139 random reactions that were searched again, with 2.5 times the effort and other random starts, 0 of 263 species and 2 of 32 saddles came out over 4 kJ/mol lower. The largest fall in a barrier was 41 kJ/mol (13%). The reaction enthalpies moved by a mean of 0.1 kJ/mol (0.04%). That leaves out 1 whose repeat hadn't ended.", "products_less_reactants": {"enthalpy_at_298_K_kJ_per_mol": {"ωB97M-V": 434.2, "PBE0-D3(BJ)": 422.8, "r²SCAN-D4": 417.8, "ωB97M(2)": 445.3, "CCSD(T)": 450.0}, "agreement": "The 5 values agree on its sign. They span 32 kJ/mol, or 7% of ωB97M-V's.", "its_parts_kJ_per_mol": {"ωB97M-V electronic energy": 447.6, "spin–orbit shift": -0.8, "PBE0-D3(BJ) zero-point energy": -18.6, "heating to 298 K": 6.1}, "PBE0-D3(BJ)_entropy_at_298_K_J_per_mol_K": 171, "ωB97M-V_Gibbs_energy_at_1_bar_kJ_per_mol": {"298 K": 383, "500 K": 349, "700 K": 316}, "D3(BJ)_dispersion's_part_of_PBE0's_value_kJ_per_mol": 3.5}, "the_broken_bond_in_PBE0-D3(BJ)": {"ligand": "OH", "distances_Å": {"Ge–O": 1.75}, "bond_order": 0.8, "relaxed_force_constant_N_per_m": 420, "ligand's_intrinsic_charge_e": -0.43, "ligand's_Bader_charge_e": -0.63, "electronic_energy_to_part_the_unrelaxed_fragments_kJ_per_mol": 445, "their_relaxation_afterwards_kJ_per_mol": {"the rest": -9, "the ligand": 0}}, "ceilings_on_the_rate": {"method": "A rough ceiling, as no path was searched: the equilibrium constant, times the rate at which the two products would rejoin if every collision of hard spheres 5 Å across did so, and at most kT/h. A barrier to rejoining, a change of spin or the need to line up makes the real rate lower, perhaps by powers of ten. It's the forward rate alone, in the high-pressure limit, so a small molecule at a reactor's pressure can be far slower, and a surface far faster. The rates aren't checked against measurements, and an error of 10 kJ/mol changes one 8-fold at 300 °C. The methods share their entropies, whose error can be tenfold too, and isn't in the spread.", "200 °C": {"log10_of_the_rate_per_s": {"ωB97M-V": -29.1, "PBE0-D3(BJ)": -27.8, "r²SCAN-D4": -27.3, "ωB97M(2)": -30.3, "CCSD(T)": -30.8}, "spread_across_methods_in_powers_of_ten": 3.6, "in_ωB97M-V": {"set_by": "the products' parting", "ΔH_kJ_per_mol": 435, "log10_of_the_prefactor_of_exp(−ΔH/RT)_per_s": 18.9}}, "300 °C": {"log10_of_the_rate_per_s": {"ωB97M-V": -20.8, "PBE0-D3(BJ)": -19.7, "r²SCAN-D4": -19.3, "ωB97M(2)": -21.8, "CCSD(T)": -22.2}, "spread_across_methods_in_powers_of_ten": 2.9, "in_ωB97M-V": {"set_by": "the products' parting", "ΔH_kJ_per_mol": 434, "log10_of_the_prefactor_of_exp(−ΔH/RT)_per_s": 18.8}}, "400 °C": {"log10_of_the_rate_per_s": {"ωB97M-V": -14.9, "PBE0-D3(BJ)": -14.1, "r²SCAN-D4": -13.7, "ωB97M(2)": -15.8, "CCSD(T)": -16.2}, "spread_across_methods_in_powers_of_ten": 2.5, "in_ωB97M-V": {"set_by": "the products' parting", "ΔH_kJ_per_mol": 434, "log10_of_the_prefactor_of_exp(−ΔH/RT)_per_s": 18.7}}}, "species": [{"species": "Ge(OH)4", "name": "tetrahydroxygermane", "formula": "H4GeO4", "spin": "singlet", "starts_relaxed": {"by the learned potential": 32, "by DFT, until clearly higher": 1}, "in_PBE0-D3(BJ)": {"bonds_to_the_centre": [{"ligand": "OH", "count": 4, "distances_Å": {"Ge–O": 1.75}, "bond_order": 0.8, "relaxed_force_constant_N_per_m": 420, "ligand's_intrinsic_charge_e": -0.43}], "angles_degrees": {"O–Ge–O": [106, 116]}, "centre's_charge_e": {"intrinsic": 1.7, "Bader": 2.5}, "dipole_moment_D": 0.02, "highest_filled_level_eV": -9.3, "orbital_gap_eV": 8.38, "zero_point_energy_kJ_per_mol": 145.9, "entropy_at_298_K_J_per_mol_K": 354, "strongest_harmonic_infrared_bands_[cm⁻¹,km/mol]": [[134, 132], [316, 161], [753, 268], [950, 301], [3900, 332]], "atoms_Å": "Ge 0.000 0.000 0.000; O 1.736 -0.019 -0.222; H 2.199 -0.259 0.583; O -0.688 1.508 0.563; H -0.900 2.100 -0.162; O -0.351 -1.188 1.236; H -1.163 -0.990 1.708; O -0.698 -0.303 -1.576; H -0.127 -0.843 -2.125"}}, {"species": "Ge(OH)3", "name": "trihydroxogermanium", "formula": "H3GeO3", "spin": "doublet", "⟨S²⟩_in_ωB97M-V": 0.754, "starts_relaxed": {"by the learned potential": 32, "by DFT, until clearly higher": 5}, "in_PBE0-D3(BJ)": {"bonds_to_the_centre": [{"ligand": "OH", "count": 3, "distances_Å": {"Ge–O": 1.774}, "bond_order": 0.86, "relaxed_force_constant_N_per_m": 356, "ligand's_intrinsic_charge_e": -0.41}], "angles_degrees": {"O–Ge–O": [106, 107]}, "centre's_charge_e": {"intrinsic": 1.23, "Bader": 1.81}, "centre's_intrinsic_spin_population": 0.6, "dipole_moment_D": 1.75, "highest_filled_level_eV": -6.62, "orbital_gap_eV": 3.34, "zero_point_energy_kJ_per_mol": 104.8, "entropy_at_298_K_J_per_mol_K": 341, "strongest_harmonic_infrared_bands_[cm⁻¹,km/mol]": [[103, 74], [165, 206], [689, 267], [896, 196], [3886, 263]], "atoms_Å": "Ge 0.000 0.000 0.000; O 0.517 -0.869 1.458; H -0.095 -0.758 2.190; O 1.393 0.018 -1.099; H 1.736 -0.862 -1.277; O -0.280 1.682 0.490; H -0.374 2.276 -0.258"}}, {"species": "OH", "name": "hydroxyl radical", "formula": "HO", "smiles": "[OH]", "spin": "doublet", "⟨S²⟩_in_ωB97M-V": 0.753}], "run_times": ["search over shapes, conformers and spins, with the learned potential OrbMol-v2, 3 runs (2 to 9 atoms): 14 to 88 s each on 4 vCPUs (AMD EPYC, Intel Xeon).", "PBE0-D3(BJ) relaxations and vibrations, in the DFT code, 3 runs (2 to 9 atoms): 5 to 316 s each on 4 vCPUs (AMD EPYC).", "single points in four functionals, with PBE0's charges and bond orders, in the DFT code, 3 runs (2 to 9 atoms): 8 to 73 s each on 4 vCPUs (AMD EPYC).", "CCSD(T) in a triple-zeta basis, and MP2 in a quadruple-zeta one, in the DFT code, 2 runs (7 to 9 atoms): 49 to 78 s each on 8 vCPUs (AMD EPYC).", "CCSD(T) in a triple-zeta basis, and MP2 in a quadruple-zeta one, in the DFT code (2 atoms): 3 s on 4 vCPUs (AMD EPYC).", "PBE0-D3(BJ) single points of the two unrelaxed fragments, in the DFT code (7 atoms): 7 s on 4 vCPUs (AMD EPYC)."]}